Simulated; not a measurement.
{"formula": "MgZn7Se8", "space_group": "F-43m", "property": "shifts of the vibrations at Γ with pressure", "method": {"name": "harmonic modes at Γ, from force constants by perturbation theory in r²SCAN, in cells with 2% less and more volume, with the shape and atoms relaxed", "program": "The DFT code, with our own scripts for the modes and their slopes", "known_error": "In our tests on 14 insulators without moments, half of 62 measured slopes, all under 10 cm⁻¹ per GPa, were met within 0.4, and nine in ten within 1.1."}, "notes": ["A Grüneisen parameter is −d ln ν/d ln V, and a slope is that times the frequency over the bulk modulus, both at zero pressure and 0 K.", "In our tests, two codes' Grüneisen parameters differed by up to 0.15 for lines above 170 cm⁻¹, and mostly by up to 0.4 for those from 90 to 150, and none under 90 was compared. For a line near 90 cm⁻¹ that pressure softens fast, they were −5.9 and −4.4.", "Polar modes are taken at their transverse frequencies.", "The remaining notes are on the crystal's structure and ground state.", "The gap in r²SCAN is typically 20 to 30% too narrow, by our tests."], "structure": {"cell": {"a": 11.402}, "sites": [["Mg", "4a", 0, 0, 0], ["Zn", "4b", 0.5, 0.5, 0.5], ["Zn", "24g", 0, 0.25, 0.25], ["Se", "16e", 0.128, 0.128, 0.128], ["Se", "16e", 0.6251, 0.6251, 0.6251]], "relaxed_in": "r²SCAN", "starting_structure": "an ordered model of a disordered alloy, made by putting other elements into a structure from the Materials Project or the Crystallography Open Database and relaxing it with the learned potential PET-OMat"}, "values": {"highest_mode_slope_cm-1_per_GPa": 7.5, "highest_mode_gruneisen_parameter": 1.51, "least_gruneisen_parameter_of_modes_from_50_cm-1": -1.5, "modes": [{"frequency_cm-1": 54, "symmetry": "T1", "allowed_in": "neither Raman nor infrared", "gruneisen_parameter": -1.5, "slope_cm-1_per_GPa": -1.3, "kinetic_energy_and_motion": "Zn 52%, Se 48%"}, {"frequency_cm-1": 55, "symmetry": "E", "allowed_in": "Raman", "gruneisen_parameter": -1.3, "slope_cm-1_per_GPa": -1.1, "kinetic_energy_and_motion": "Zn 52%, Se 48%"}, {"frequency_cm-1": 58, "symmetry": "T2", "allowed_in": "Raman and infrared", "gruneisen_parameter": -1.3, "slope_cm-1_per_GPa": -1.2, "kinetic_energy_and_motion": "Se 55%, Zn 38%"}, {"frequency_cm-1": 71, "symmetry": "T1", "allowed_in": "neither Raman nor infrared", "gruneisen_parameter": -1.2, "slope_cm-1_per_GPa": -1.4, "kinetic_energy_and_motion": "Zn 63%, Se 37%"}, {"frequency_cm-1": 75, "symmetry": "T2", "allowed_in": "Raman and infrared", "gruneisen_parameter": -1.3, "slope_cm-1_per_GPa": -1.5, "kinetic_energy_and_motion": "Se 47%, Zn 46%"}, {"frequency_cm-1": 171, "symmetry": "A1", "allowed_in": "Raman", "gruneisen_parameter": 0.57, "slope_cm-1_per_GPa": 1.6, "kinetic_energy_and_motion": "Zn 62%, Se 38%"}, {"frequency_cm-1": 173, "symmetry": "T2", "allowed_in": "Raman and infrared", "gruneisen_parameter": 0.58, "slope_cm-1_per_GPa": 1.6, "kinetic_energy_and_motion": "Zn 55%, Se 44%"}, {"frequency_cm-1": 191, "symmetry": "E", "allowed_in": "Raman", "gruneisen_parameter": 1.36, "slope_cm-1_per_GPa": 4.2, "kinetic_energy_and_motion": "Se 98%"}, {"frequency_cm-1": 192, "symmetry": "A1", "allowed_in": "Raman", "gruneisen_parameter": 1.28, "slope_cm-1_per_GPa": 3.9, "kinetic_energy_and_motion": "Se 100%"}, {"frequency_cm-1": 198, "symmetry": "T2", "allowed_in": "Raman and infrared", "gruneisen_parameter": 1.92, "slope_cm-1_per_GPa": 6.0, "kinetic_energy_and_motion": "Zn 51%, Se 49%; stretches Zn–Se"}, {"frequency_cm-1": 199, "symmetry": "T2", "allowed_in": "Raman and infrared", "gruneisen_parameter": 1.28, "slope_cm-1_per_GPa": 4.1, "kinetic_energy_and_motion": "Zn 80%, Se 20%; stretches Zn–Se"}, {"frequency_cm-1": 200, "symmetry": "T1", "allowed_in": "neither Raman nor infrared", "gruneisen_parameter": 2.11, "slope_cm-1_per_GPa": 6.7, "kinetic_energy_and_motion": "Se 56%, Zn 44%; stretches Zn–Se"}, {"frequency_cm-1": 204, "symmetry": "T2", "allowed_in": "Raman and infrared", "gruneisen_parameter": 1.97, "slope_cm-1_per_GPa": 6.4, "kinetic_energy_and_motion": "Se 54%, Zn 46%; stretches Zn–Se"}, {"frequency_cm-1": 204, "symmetry": "E", "allowed_in": "Raman", "gruneisen_parameter": 1.94, "slope_cm-1_per_GPa": 6.3, "kinetic_energy_and_motion": "Se 54%, Zn 46%; stretches Zn–Se"}, {"frequency_cm-1": 206, "symmetry": "T1", "allowed_in": "neither Raman nor infrared", "gruneisen_parameter": 1.97, "slope_cm-1_per_GPa": 6.5, "kinetic_energy_and_motion": "Se 59%, Zn 41%; stretches Zn–Se"}, {"frequency_cm-1": 210, "symmetry": "T2", "allowed_in": "Raman and infrared", "gruneisen_parameter": 1.67, "slope_cm-1_per_GPa": 5.6, "kinetic_energy_and_motion": "Se 58%, Zn 42%; stretches Zn–Se"}, {"frequency_cm-1": 210, "symmetry": "A1", "allowed_in": "Raman", "gruneisen_parameter": 1.66, "slope_cm-1_per_GPa": 5.5, "kinetic_energy_and_motion": "Se 62%, Zn 38%; stretches Zn–Se"}, {"frequency_cm-1": 311, "symmetry": "T2", "allowed_in": "Raman and infrared", "gruneisen_parameter": 1.51, "slope_cm-1_per_GPa": 7.5, "kinetic_energy_and_motion": "Mg 82%, Se 17%; stretches Mg–Se"}], "bulk_modulus_GPa": 63}, "ground_state": {"method": "r²SCAN", "program": "dft", "energy_above_hull_meV_per_atom": 9, "magnetic_order": "none"}, "notes_on_the_results": {"notes": ["A separate calculation of its harmonic spectrum, by frozen waves, found no imaginary mode at its own wavevectors."]}, "run_times": {"this_property": ["r²SCAN relaxation in a fixed cell, 3 runs (16 atoms, 5×5×5 k-mesh): from 11 s to 15 s (both of those: 2 steps) on 16 vCPUs (AMD EPYC), summing to 40 s.", "r²SCAN DFPT Γ-point phonons with their ground state, 3 runs (16 atoms, 4×4×4 k-mesh): 56 to 69 s each on 16 vCPUs (AMD EPYC), summing to 3.0 min.", "Together these used 59 vCPU-minutes."]}}